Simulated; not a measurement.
{"formula": "SrCa2CuF8", "space_group": "P-1", "property": "electric field gradients and quadrupole couplings", "method": {"name": "r²SCAN+U (U = 3 eV on Cu)", "program": "dft", "known_error": "In our tests on 74 crystals, none a known magnet or with a U, 83 quadrupole couplings lay typically 10% from the measured ones, but small ones can be far off, and in four salts with nearly degenerate d orbitals Fe's Mössbauer splittings were mostly 1.6 to 3 times too large."}, "notes": ["The gradients are for atoms at rest. Vzz is the tensor's principal value of largest size. A coupling is the size of eQVzz/h, for the isotope's tabulated quadrupole moment Q (Stone, IAEA, INDC(NDS)-0833, 2021). A site's number counts its element's sites in the structure's order.", "The gradients are those of the magnetic state, whose order, uneven filling of the orbitals or slight distortion can give a site a gradient or an asymmetry that the structure's symmetry forbids. Where it makes a site's atoms differ, the largest is given. An NQR line leaves out the hyperfine field of that order, which would split it.", "The remaining notes are on the crystal's structure and ground state.", "In our tests on five chlorides and bromides, the gap in r²SCAN with a U was up to 1.5 eV too narrow. We have tested no fluoride, whose gap may be several eV too narrow.", "r²SCAN+U can choose the wrong magnetic order, or give one to a crystal that really has none."], "caution": "Some of these results are doubtful; see the notes after them.", "values": {"sites": {"Sr": {"Vzz_1e21_V_per_m2": 3.88, "asymmetry": 0.9, "isotope": "87Sr", "quadrupole_coupling_size_MHz": 28.6, "highest_NQR_line_MHz": 4.44}, "Ca": {"Vzz_1e21_V_per_m2": -1.53, "asymmetry": 0.58, "isotope": "43Ca", "quadrupole_coupling_size_MHz": 1.51, "highest_NQR_line_MHz": 0.312}, "Cu": {"Vzz_1e21_V_per_m2": -17.9, "asymmetry": 0.18, "Vzz_axis": "at 90° to its shortest bond (to F)", "isotope": "63Cu", "quadrupole_coupling_size_MHz": 95.0, "highest_NQR_line_MHz": 47.8}, "F1": {"Vzz_1e21_V_per_m2": 1.39, "asymmetry": 0.87}, "F2": {"Vzz_1e21_V_per_m2": 7.79, "asymmetry": 0.32}, "F3": {"Vzz_1e21_V_per_m2": 7.92, "asymmetry": 0.11}, "F4": {"Vzz_1e21_V_per_m2": 1.38, "asymmetry": 0.41}}}, "structure": {"cell": {"a": 3.942, "b": 5.481, "c": 7.738, "alpha": 84.73, "beta": 89.01, "gamma": 85.31}, "sites": [["Sr", "1a", 0, 0, 0], ["Ca", "2i", 0.4908, 0.4794, 0.2591], ["Cu", "1b", 0, 0, 0.5], ["F", "2i", 0.032, 0.3221, 0.7604], ["F", "2i", 0.0528, 0.1833, 0.284], ["F", "2i", 0.4015, 0.7659, 0.4794], ["F", "2i", 0.5071, 0.7371, 0.9831]], "relaxed_in": "r²SCAN+U (U = 3 eV on Cu)", "starting_structure": "a calculated one from the Alexandria database"}, "ground_state": {"method": "r²SCAN+U", "program": "dft", "energy_above_hull_meV_per_atom": 57, "magnetic_order": "ferromagnetic", "kind_of_order_is_decided_in_this_method": false}, "notes_on_the_results": {"notes": ["By Löwdin's projections, Cu's d orbitals hold 9.16 electrons, and dxy + dx²−y² − (dxz + dyz)/2 − dz² is −0.76, with z along the axis of Vzz. These counts move charge from anions to cations, so they compare only between sites with like neighbours, and to about 0.03 electron. A positive imbalance makes Vzz more positive, but uneven p orbitals, which aren't counted, often outweigh it.", "Where the asymmetry is near 1, Vzz's sign and axis say little.", "The remaining notes are on the crystal's structure and ground state.", "The magnetic order is undecided, since the lowest states are too close to rank with confidence.", "The gap depends on the order: in r²SCAN+U and on the same k-points, another state, with opposed spins and no net moment, has a gap that is 0.05 eV wider.", "The electrons with a U may settle in several states, and this is the lowest that a search found in this cell."]}, "run_times": {"this_property": ["r²SCAN+U single point with electric field gradients (12 atoms, 240 k-points, spin-polarised): 41 s on 16 vCPUs (Intel Xeon).", "r²SCAN+U single point (12 atoms, 240 k-points, spin-polarised): 43 s on 16 vCPUs (AMD EPYC).", "Together these used 22 vCPU-minutes."]}}